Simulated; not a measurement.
{"formula": "Ti4Mn", "space_group": "I4/m", "property": "relaxed structure and formation energy", "method": {"name": "r²SCAN", "program": "dft", "known_error": "On alloys and other crystals with few anions or none in our tests, it missed measured formation enthalpies by 0.05 eV per atom and volumes by 1.5% on average. Its competing phases and elements may have used any of our builds. Put on one zero, their energies agreed within 0.13 meV per atom in nine of ten, but about one magnetic run in fifty ended in another state."}, "notes": ["A learned potential took the relaxation's first steps, and DFT finished it. No distortion of lower symmetry was looked for, except any that an order of spins or orbitals brings, so the crystal may be unstable against one.", "The hull is built from a list of measured and predicted phases of these elements, in the same method. Most of those were relaxed by a learned potential and then loosely by DFT, which in a few left the potential's cell as it was.", "In our tests the cohesive energies of 22 transition metals missed by 0.4 eV per atom on average, and a compound carries its elements' errors in proportion.", "The states at the Fermi level are averaged over about 0.1 eV.", "The formation energy is relative to ω-Ti (lower in r²SCAN than its usual form) and antiferromagnetic δ-Mn (lower in r²SCAN than its usual form).", "Our list of phases has no other structure of this formula, so none was compared."], "structure": {"cell": {"a": 7.183, "c": 3.023}, "sites": [["Ti", "8h", 0.2287, 0.4137, 0], ["Mn", "2a", 0, 0, 0]], "relaxed_in": "r²SCAN", "before_relaxation": {"source": "a guess, made by putting other elements into another crystal's structure, and relaxing or resizing it with learned potentials", "space_group": "I4/m", "cell": {"a": 7.146, "c": 3.061}, "sites": [["Ti", "8h", 0.228, 0.4122, 0], ["Mn", "2a", 0, 0, 0]]}}, "values": {"formation_energy_eV_per_atom": -0.036, "energy_above_hull_meV_per_atom": 13, "cohesive_energy_eV_per_atom": 4.43, "band_gap_eV": 0.0, "states_at_fermi_level_per_eV_per_atom": 1.07, "unenhanced_sommerfeld_coefficient_mJ_per_K2_per_mol_of_atoms": 2.52, "density_g_per_cm3": 5.25, "volume_Å3_per_atom": 15.59, "magnetic_order": "none", "dimensions_of_bonding": 3, "is_polar": false, "nearest_neighbours_Å": {"Ti–Mn": 2.54}, "neighbours": {"Ti": "2 Mn at 2.54 Å (73° apart) and 10 Ti at 2.81 to 3.02 Å", "Mn": "8 Ti at 2.54 Å and 2 Mn at 3.02 Å"}, "lowest_mixture_of_other_formulas": [{"formula": "Ti", "share_of_atoms": 0.6}, {"formula": "TiMn", "space_group": "Pm-3m", "share_of_atoms": 0.4, "formation_energy_eV_per_atom": -0.124, "structure_is_by_analogy": true}], "energy_above_that_mixture_meV_per_atom": 13}, "notes_on_the_results": {"notes": ["The relaxed crystal is itself among the listed phases, one built by analogy with a form of Ti₄Fe.", "No lower state came from starting with parallel or opposed spins."]}, "run_times": {"relaxation_and_ground_state": ["The learned potential PET-OMat, first guess at the structure, which DFT may not use (5 atoms): 9 s on 4 vCPUs (AMD EPYC).", "r²SCAN single point, 8 runs: from 8 s (5 atoms, 648 k-points, light settings) to 28 s (10 atoms, 324 k-points, spin-polarised, light settings) on 4 vCPUs (AMD EPYC), summing to 1.8 min.", "r²SCAN single point, 5 runs (spin-polarised, light settings): from 9 s (10 atoms, 324 k-points) to 59 s (20 atoms, 192 k-points) on 16 vCPUs (AMD EPYC), summing to 2.6 min.", "r²SCAN relaxation (5 atoms, 648 k-points, 6 steps): 16 s on 4 vCPUs (AMD EPYC).", "r²SCAN relaxation, 2 runs (5 atoms, 648 k-points, spin-polarised, 7 steps): 13 to 18 s each on 16 vCPUs (AMD EPYC).", "r²SCAN single point (5 atoms, 648 k-points, spin-polarised, light settings): 45 s on 4 vCPUs (AMD EPYC).", "r²SCAN single point, 2 runs (10 atoms, 324 k-points, spin-polarised, light settings): 53 s to 2.0 min each on 16 vCPUs (AMD EPYC).", "r²SCAN single point with band energies (5 atoms, 648 k-points, bands at 409 k-points): 16 s on 4 vCPUs (AMD EPYC).", "Together these used 1.8 vCPU-hours."]}}